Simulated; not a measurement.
{"formula": "Ag5SbS4", "space_group": "Cmc2_1", "property": "band gap", "method": {"name": "HSE06, without phonons or spin–orbit coupling, but for the values that name the coupling", "program": "dft", "known_error": "In our tests on 80 compounds of Cu or Ag, HSE06 missed the measured gap by 0.35 eV on average, and was usually too narrow."}, "notes": ["The change that spin–orbit coupling makes to the gap is from HSE06 made self-consistent with it."], "values": {"band_gap_eV": 1.56, "gap_type": "direct", "valence_top_at": "Γ", "conduction_bottom_at": "Γ", "least_direct_gap_eV": 1.56, "band_gap_with_spin_orbit_eV": 1.53, "gap_type_with_spin_orbit": "indirect, but nearly direct", "least_direct_gap_with_spin_orbit_eV": 1.54}, "measured": ["Measured: band gap 1.62 eV (stephanite, powder, diffuse reflectance spectroscopy).", "Measured: band gap 1.6 eV (stephanite)."], "structure": {"cell": {"a": 7.79, "b": 12.387, "c": 8.811}, "sites": [["Ag", "4a", 0, 0.1426, 0], ["Ag", "8b", 0.1927, 0.0592, 0.3485], ["Ag", "8b", 0.1845, 0.3776, 0.161], ["Sb", "4a", 0, 0.3267, 0.5645], ["S", "4a", 0, 0.0254, 0.6522], ["S", "4a", 0, 0.4843, 0.9713], ["S", "8b", 0.2318, 0.2659, 0.3974]], "relaxed_in": "r²SCAN", "starting_structure": "a measured one from the Crystallography Open Database"}, "ground_state": {"method": "r²SCAN", "program": "dft", "energy_above_hull_meV_per_atom": 8, "band_gap_eV": 1.01, "band_gap_with_spin_orbit_eV": 0.98, "magnetic_order": "none"}, "run_times": {"this_property": ["HSE06 single point with band energies, 2 runs (20 atoms, bands at 1 k-point): 45 s (16 k-points) and 64 s (45 k-points) on 16 vCPUs (AMD EPYC).", "HSE06+SOC single point with band energies (20 atoms, 16 k-points, bands at 1 k-point): 5.1 min on 16 vCPUs (AMD EPYC).", "Together these used 1.9 vCPU-hours."]}}